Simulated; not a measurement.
{"formula": "C11H16NO5P", "space_group": "P2_1", "property": "surface energy and band edges", "of": {"face": "(0 0 1)", "termination": "H, with H at 0.14 Å and 2 C at 0.62 Å beneath it as cut"}, "method": {"name": "r²SCAN+rVV10 on a slab, with HSE06 for the band edges that are marked so", "program": "dft", "known_error": "In our tests on ten faces, ionisation energies were on average 0.4 eV off in HSE06 and 0.8 in r²SCAN, and up to 1.1 and 1.7 too low (MgO), and seven faces' affinities 0.3 and 0.4 eV off on average, and up to 0.9 and 1.2; the surface energy is untested."}, "notes": ["Layers, chains or molecules can stay where they began, with forces under the limit, so the outer atoms' moves are unsure.", "The cut breaks no bond between nearest neighbours.", "The slab is bare and stoichiometric. A learned potential (PET-OMat) chose its cut, and r²SCAN+rVV10 relaxed it from the crystal's own positions, with its middle held. A reconstruction may have been missed.", "The remaining notes are on the crystal's structure and ground state.", "The gap in r²SCAN+rVV10 is typically 20 to 30% too narrow, by our tests."], "caution": "The crystal's structure or ground state is in some doubt; see the notes after the results.", "structure": {"cell": {"a": 6.045, "b": 6.536, "c": 15.873, "beta": 96.89}, "sites": [["C", "2a", -0.0236, 0, 0.1508], ["C", "2a", 0.0605, 0.3145, 0.8911], ["C", "2a", 0.098, 0.7368, 0.0606], ["C", "2a", 0.1711, 0.1118, 0.1456], ["C", "2a", 0.1922, 0.4757, 0.6197], ["C", "2a", 0.2057, 0.3129, 0.1911], ["C", "2a", 0.2941, 0.2889, 0.2861], ["C", "2a", 0.2936, 0.8455, 0.0556], ["C", "2a", 0.3297, 0.0314, 0.0979], ["C", "2a", 0.3715, 0.6376, 0.6161], ["C", "2a", 0.4621, 0.7194, 0.704], ["H", "2a", 0.0478, 0.3963, 0.1856], ["H", "2a", 0.1476, 0.5602, 0.8117], ["H", "2a", 0.2132, 0.2304, 0.8862], ["H", "2a", 0.1399, 0.1959, 0.6653], ["H", "2a", 0.069, 0.5927, 0.0274], ["H", "2a", 0.1465, 0.8715, 0.5804], ["H", "2a", 0.196, 0.1702, 0.3135], ["H", "2a", 0.2366, 0.7395, 0.4987], ["H", "2a", 0.3219, 0.4089, 0.1609], ["H", "2a", 0.352, 0.8405, 0.7224], ["H", "2a", 0.4078, 0.9097, 0.5547], ["H", "2a", 0.4599, 0.7512, 0.3021], ["H", "2a", 0.4526, 0.594, 0.7489], ["H", "2a", 0.419, 0.7862, 0.0186], ["H", "2a", 0.4825, 0.1158, 0.0932], ["H", "2a", 0.5071, 0.5652, 0.5871], ["P", "2a", 0.2342, 0.5222, 0.3412], ["O", "2a", 0.0048, 0.4931, 0.5825], ["O", "2a", 0.0187, 0.0277, 0.6632], ["O", "2a", 0.2641, 0.3188, 0.6667], ["O", "2a", 0.3057, 0.7065, 0.2852], ["O", "2a", 0.3577, 0.5323, 0.4294], ["N", "2a", 0.2802, 0.8014, 0.5578]], "relaxed_in": "r²SCAN+rVV10", "starting_structure": "a measured one from the Crystallography Open Database", "slab": {"atoms": 136, "thickness_A": 31.5, "surface_cell": {"a": 6.04, "b": 6.54, "gamma": 90.0}}}, "values": {"surface_energy_J_per_m2": 0.092, "ionisation_energy_eV": 6.03, "electron_affinity_eV": 1.64, "ionisation_energy_hse06_eV": 6.42, "electron_affinity_hse06_eV": 1.25, "gap_at_face_eV": 4.39, "tensile_surface_stress_averaged_over_directions_N_per_m": 0.0, "outer_atoms_move_out_from_slab_middle_A": {"H": 0.11}}, "ground_state": {"method": "r²SCAN+rVV10", "program": "dft", "energy_above_hull_meV_per_atom": 134, "magnetic_order": "none"}, "notes_on_the_results": {"notes": ["The remaining notes are on the crystal's structure and ground state.", "The crystal's relaxation moved far from the starting structure."]}, "run_times": {"this_property": ["The learned potential PET-OMat, first guess at the structure, which DFT may not use (68 atoms): 61 s on 4 vCPUs (AMD EPYC).", "The learned potential PET-OMat, screening and relaxations of candidate slabs, 2 runs: 6.0 min (at most 128 atoms, 1 face) and 12 min (at most 200 atoms, 5 faces) on 16 vCPUs (AMD EPYC).", "r²SCAN+rVV10 relaxation in a fixed cell, 2 runs (9 k-points, cell with vacuum): 31 s (68 atoms, 10 steps) and 36 s (136 atoms, 2 steps) on 16 vCPUs (Intel Xeon).", "r²SCAN+rVV10 single point, 4 runs: from 11 s (68 atoms, 4 k-points, cell with vacuum) to 43 s (136 atoms, 16 k-points, cell with vacuum) on 16 vCPUs (Intel Xeon), summing to 91 s.", "r²SCAN+rVV10 single point with band energies, 3 runs: from 12 s (68 atoms, 18 k-points, bands at 1 k-point) to 84 s (136 atoms, 16 k-points, bands at 16 k-points, cell with vacuum) on 16 vCPUs (Intel Xeon), summing to 1.9 min.", "HSE06 single point with band energies (68 atoms, 12 k-points, bands at 1 k-point): 48 s on 16 vCPUs (Intel Xeon).", "HSE06 single point (68 atoms, 4 k-points, cell with vacuum): 18 s on 16 vCPUs (Intel Xeon).", "Together these used 6.3 vCPU-hours."]}}